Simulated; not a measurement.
{"step": "Rh(acac)2* → Rh(CH3C(O)CHC(CH2)O)(acac)* + H*", "abbreviations": {"acac": "acetylacetonate, C5H7O2"}, "face": "Rh(111)", "about": "Part of a network of reactions for the thermal atomic layer deposition of Rh on itself. The slab was cut from the crystal at rev-vdW-DF2's lattice (a = 3.811 Å), and is 6.6 Å thick, with its lowest 50% of atoms held. In rev-vdW-DF2's tests of this slab with Cl, CO and an adatom, a finer k-mesh than the energies' moved an energy of adsorption by up to 0.01 eV (0.6%), a wider cell (where the site was the same) by 0.04 eV (2.1%), and more held layers by 0.06 eV (3.0%), where the percentages are of those energies' mean size. The clean slab has no moment in rev-vdW-DF2, but r²SCAN+rVV10 has a magnetic state that is 3 meV an atom lower, which isn't used.", "method": "Plane-wave PAW DFT in our DFT code. rev-vdW-DF2 made the structures and vibrations, from starts that learned potentials proposed, and r²SCAN+rVV10, optB88-vdW and RPBE are single points on those structures. optB88-vdW is close kin to rev-vdW-DF2, so their agreement shows little, and RPBE has no dispersion, so it binds large fragments too weakly. A star marks what is adsorbed. Each fragment is alone in its cell on a clean face, where a film that grows is crowded and rough. Energies are electronic, with no zero-point energy unless they say so. The slab is Rh100, with its lowest 50 atoms held, in a cell of 1.57 nm² by 25 Å, with a dipole correction. Its k-mesh is 2×2 shifted for structures and 3×3 for energies, which are extrapolated from a Gaussian smearing of 0.2 eV. Each energy had a search for lower electronic states. rev-vdW-DF2's also tested for a magnet, and the other methods have spin only where it found one. Wavenumbers are with the slab held still, so by the reduced mass the stretch of a bond to one of its atoms is too low, by up to about half where that atom is much the lighter. Reactants and products are each at their lowest found, and apart, from runs that aren't among those timed here. Atoms count as bonded within 1.22 times the sum of their covalent radii plus 0.1 Å, and hollows of different stacking aren't told apart.", "search": "The learned potential PET-MAD began 18 scans and 40 guesses with the bonds half made, and refined the lowest, which it also tried at 24 other places. Another learned potential climbed from 32 copies of the lowest tops. DFT tried 4 of the lowest paths, and a lower one may exist. Moves between sites and conformers are taken to be faster than the step. One calculator jumped between all these structures, which is the likely cause of any warning on its trajectory's energy.", "known_errors": ["Against 15 barriers of small molecules on Ru, Rh, Ir and NiAl, derived from measurements (three are those of functionals that match molecular beams, one of them RPBE), the mean absolute error was 0.41 eV (46% of the mean size) in rev-vdW-DF2, 0.50 (55%) in r²SCAN+rVV10, 0.35 (39%) in optB88-vdW and 0.16 (18%) in RPBE. On average rev-vdW-DF2 put the 7 from the gas 0.56 eV (77%) too low, the 5 splittings on the surface 0.29 eV (31%) too low and the 3 recombinations 0.28 eV (22%) too high. In rev-vdW-DF2, 29 differences between them of over 0.2 eV (0.87 on average) were 58% off, and 86% had the right sign. So rev-vdW-DF2 missed our pass mark (0.2 eV and 25%, with differences under 50% off and 85% right in sign). RPBE met it. Trends between faces are barely tested. No measured case had a halogen, a precursor or a large ligand, or was on Mo or a silicide.", "In all 26 whole reactions that were checked against tabulated enthalpies (of metal halides, carbonyls and RuO₄), all four methods put the way from the gaseous precursor to the film too far uphill, by a mean 1.6 to 1.9 eV a molecule (47% to 57% of the mean size). Their spread doesn't show this error, and how it's shared among the steps is unknown.", "A random 162 steps were searched again on PET-MAD alone, about three times as hard and from another seed. In rev-vdW-DF2 its top was over 0.1 eV lower (about 14% of a typical barrier) in 24, and that much higher in 11. Only 10 of the lower ones were converged saddles that lead to the products, and those were at most 0.5 eV lower.", "As a test of the program alone, VASP made r²SCAN+rVV10 single points on the same structures for 1099 steps of smaller fragments without spin. Its barriers differed from our DFT code's by a mean 0.004 eV (0.6% of their mean size), and by at most 0.03."], "outcome": "The top is a saddle that was converged on DFT's forces, with a negative curvature along its mode. DFT relaxations from its two sides gave the structures before and after it. Those could stop at 0.05 eV/Å, so either may be a shelf and no true minimum.", "top_above_the_reactants_eV": {"rev-vdW-DF2": 0.42, "r²SCAN+rVV10": 0.39, "optB88-vdW": 0.47, "RPBE": 0.41, "range": "0.08 eV, 19% of their mean size (0.08 eV without RPBE)"}, "reaction_energy_eV": {"rev-vdW-DF2": -0.42, "r²SCAN+rVV10": -0.53, "optB88-vdW": -0.36, "RPBE": -0.28, "range": "0.25 eV, 63% of their mean size (0.17 eV without RPBE)", "signs": "agree"}, "rates": {"about": "By transition-state theory, at kT/h over the highest in free energy of the top and the two sides, with no tunnelling, diffusion or count of equivalent paths. Where two fragments meet, a constant is per site, and is to be multiplied by both coverages. The adsorbate's atoms vibrate harmonically on a rigid slab, with imaginary modes and those under 50 cm⁻¹ raised to that, which understates the entropy of what is loosely bound.", "°C": [200, 300, 400], "forward": {"rev-vdW-DF2_zero_point_change_to_the_top_eV": -0.13, "rev-vdW-DF2_prefactor_over_the_top_at_300_°C_per_s": "3.7e+13", "log10_rate_constant_per_s": {"rev-vdW-DF2": [10.5, 11.1, 11.5], "r²SCAN+rVV10": [10.8, 11.3, 11.7], "optB88-vdW": [9.9, 10.6, 11.1], "RPBE": [10.6, 11.2, 11.6], "range": [0.9, 0.7, 0.6], "range_without_RPBE": [0.9, 0.7, 0.6]}}, "backward": {"rev-vdW-DF2_zero_point_change_to_the_top_eV": -0.01, "rev-vdW-DF2_prefactor_over_the_top_at_300_°C_per_s": "5.8e+13", "log10_rate_constant_per_s": {"rev-vdW-DF2": [4.8, 6.5, 7.6], "r²SCAN+rVV10": [4.0, 5.7, 7.0], "optB88-vdW": [5.0, 6.6, 7.7], "RPBE": [6.5, 7.8, 8.7], "range": [2.5, 2.1, 1.7], "range_without_RPBE": [1.0, 0.9, 0.7]}}}, "in_rev-vdW-DF2": {"apart": {"Rh(acac)2*": "Rh to 2 Rh; C to 1 Rh (×5); O to 1 Rh (×3)", "Rh(CH3C(O)CHC(CH2)O)(acac)*": "Rh to 3 Rh; C to 1 Rh (×6); O to 1 Rh (×3)", "H*": "H to 3 Rh"}, "along_the_path": {"before": {"eV_against_the_top_on_the_structures_mesh": -0.28, "parting_C16–H19_Å": 1.1, "bonded": "Rh to 3 Rh; C to 1 Rh (×4); O to 1 Rh"}, "top": {"eV_against_the_top_on_the_structures_mesh": 0.0, "parting_C16–H19_Å": 1.41, "bonded": "Rh to 2 Rh; C to 1 Rh (×5); O to 1 Rh (×2); H to 1 Rh"}, "after": {"eV_against_the_top_on_the_structures_mesh": -0.6, "parting_C16–H19_Å": 2.37, "bonded": "Rh to 2 Rh; C to 1 Rh (×4); O to 1 Rh (×2); H to 3 Rh"}}, "at_the_top": {"bonds_to_the_slab_Å": {"Rh1–Rh(s)": [2.63, 2.81], "C6–Rh(s)": [2.2], "O7–Rh(s)": [2.23], "C8–Rh(s)": [2.21], "C16–Rh(s)": [2.28], "H19–Rh(s)": [1.7], "C20–Rh(s)": [2.4], "O21–Rh(s)": [2.27], "C22–Rh(s)": [2.21]}, "own_bonds_Å": {"C2–C6": 1.51, "Rh1–O7": 2.03, "C6–O7": 1.36, "C6–C8": 1.45, "C8–C10": 1.45, "C10–C11": 1.51, "Rh1–O15": 1.99, "C10–O15": 1.28, "C16–C20": 1.46, "Rh1–O21": 2.05, "C20–O21": 1.33, "C20–C22": 1.46, "C22–C24": 1.44, "C24–C25": 1.5, "Rh1–O29": 2.03, "C24–O29": 1.29}, "bader_charge_e": -0.43, "bader_charges_e": {"Rh1": 0.87, "C2": 0.02, "C6": 0.52, "O7": -1.0, "C8": -0.1, "C10": 0.74, "C11": 0.01, "O15": -1.05, "C16": -0.09, "C20": 0.6, "O21": -1.04, "C22": -0.1, "C24": 0.74, "C25": 0.01, "O29": -1.07}, "work_function_eV": {"clean": 5.42, "with_it": 4.21}, "d_band_centre_of_the_bonded_atoms_when_clean_eV": -1.77, "largest_move_of_a_slab_atom_Å": 0.24, "wavenumbers_cm-1": "724i 54 55 72 84 101 116 134 142 152 162 170 178 190 215 232 239 241 251 258 264 289 312 319 321 383 389 413 434 439 469 522 560 571 614 626 666 674 795 813 847 868 894 901 921 967 981 985 993 1002 1004 1066 1081 1121 1150 1192 1227 1248 1293 1339 1339 1343 1373 1376 1388 1400 1405 1411 1417 1422 1423 1430 1443 1640 2857 2916 2922 2927 2987 2991 2992 3019 3027 3031 3033 3035 3074", "structure_Å": "Rh1 0.00 0.00 2.32; C2 -4.17 -0.61 2.87; H3 -4.36 -1.59 2.38; H4 -5.08 0.00 2.82; H5 -3.92 -0.83 3.93; C6 -2.99 0.09 2.24; O7 -1.89 -0.71 2.18; C8 -2.92 1.53 2.34; H9 -3.85 2.02 2.63; C10 -1.75 2.31 2.70; C11 -1.95 3.69 3.28; H12 -1.08 4.32 3.07; H13 -2.05 3.59 4.38; H14 -2.86 4.16 2.88; O15 -0.57 1.84 2.83; C16 1.97 -3.86 2.46; H17 1.10 -4.27 2.99; H18 2.93 -4.17 2.90; H19 1.83 -4.82 1.45; C20 1.84 -2.43 2.20; O21 0.60 -1.95 2.17; C22 3.01 -1.55 2.27; H23 3.92 -2.05 2.61; C24 2.95 -0.16 2.63; C25 4.20 0.49 3.18; H26 5.10 -0.06 2.91; H27 4.10 0.53 4.28; H28 4.28 1.53 2.82; O29 1.91 0.59 2.64; Rh(s) 0.68 -1.40 -0.03; Rh(s) -0.59 0.98 -0.05; Rh(s) -3.31 0.96 0.24; Rh(s) -1.99 -1.39 0.05; Rh(s) 2.09 -3.71 0.19; Rh(s) 3.44 -1.34 0.12"}}, "notes": ["Whatever has over nine atoms other than H is in a wider cell than the rest. Each energy is taken against its own cell's clean slab."], "run_times": ["a search for a fragment's poses with the learned potential PET-MAD (129 atoms): 599 s on 16 vCPUs (AMD EPYC).", "a search for a step's saddles with the learned potential PET-MAD (129 atoms): 732 s on 16 vCPUs (AMD EPYC).", "rev-vdW-DF2 search for a saddle and its ends in our DFT code, with the learned potential PET-MAD choosing the steps, 2 runs (129 atoms): 1,091 to 1,564 s each on 16 vCPUs (AMD EPYC).", "rev-vdW-DF2 relaxation of a slab in our DFT code (100 atoms): 59 s on 16 vCPUs (AMD EPYC).", "rev-vdW-DF2 single point on a slab in our DFT code, with a search for lower electronic states, 3 runs (100 to 129 atoms): 37 to 892 s each on 16 vCPUs (AMD EPYC).", "r²SCAN+rVV10 single point on a slab in our DFT code, with a search for lower electronic states, 2 runs (100 to 129 atoms): 331 to 352 s each on 16 vCPUs (AMD EPYC).", "optB88-vdW single point on a slab in our DFT code, with a search for lower electronic states, 2 runs (100 to 129 atoms): 75 to 180 s each on 16 vCPUs (AMD EPYC).", "RPBE single point on a slab in our DFT code, with a search for lower electronic states, 2 runs (100 to 129 atoms): 57 to 98 s each on 16 vCPUs (AMD EPYC).", "searches for saddles and their ends with a learned potential, and not DFT (129 atoms): 21 s on one shared H100.", "rev-vdW-DF2 force constants of an adsorbate by finite differences in our DFT code, 5 runs (129 atoms): 1,080 to 1,256 s each on 16 vCPUs (AMD EPYC)."]}